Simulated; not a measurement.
{"formula": "InAlSe2", "space_group": "I4/mcm", "property": "orbital make-up of the electronic states", "method": {"name": "r²SCAN+rVV10, with Löwdin's projections of the states", "program": "our DFT code", "known_error": "In our tests on 61 crystals, our DFT code and VASP agreed within 0.05 eV on a centre and 1 point on a share nine times in ten, but another choice of orbitals often changes a share by 10 to 60% of itself, and typically moves a centre by 0.1 eV, or by 0.3 for an early metal's d and 0.7 for a metal's p."}, "notes": ["Our DFT code projects the states on free atoms' orbitals, made orthogonal by Löwdin's method, and our own script averages over energy, so counts and shares are approximate.", "A shell's centre is the mean energy of the middle 80% of its filled states, over all its element's atoms, and its marks are the means around their 10% and 90% points. Its count includes its share of the bonds, so a formally empty shell has one too.", "Energies are from the Fermi level, and states are counted down to −17 eV. A shell may have gaps between its marks, so its centre is a mean and needn't be a level. Weight in a distant band can pull a mark far out, and the centre too.", "Densities of states are of both spins, and are converged to about 5%, except beside narrow peaks and in dips. Those at the Fermi level are averaged over about 0.1 eV, so beside a steep edge they take in its tail.", "The rest of the states lies in shells that aren't named, such as most elements' outer s, or in no orbital, as between the atoms.", "These states are calculated without spin–orbit coupling, which would split In 5p and Se 4p."], "values": {"filled_shells": {"In 5s": {"electrons_per_atom": 1.3, "centre_eV": -4.4, "lower_mark_eV": -6.6, "upper_mark_eV": -1.0}, "In 5p": {"electrons_per_atom": 1.5, "centre_eV": null, "lower_mark_eV": null, "upper_mark_eV": -0.5}, "Al 3p": {"electrons_per_atom": 1.7, "centre_eV": null, "lower_mark_eV": null, "upper_mark_eV": -2.4}, "Se 4p": {"electrons_per_atom": 4.6, "centre_eV": -3.29, "lower_mark_eV": -5.9, "upper_mark_eV": -1.5}}, "states_at_the_fermi_level_per_eV_per_atom": 0.053, "mean_states_per_eV_per_atom_in_ranges_from_the_fermi_level": {"−1.5 to 0 eV": 0.28, "−0.3 to 0 eV": 0.083, "0 to 0.3 eV": 0.033, "0 to 1.5 eV": 0.048}, "shares_at_the_fermi_level_percent": {"Se 4p": 41, "In 5p": 29, "In 5s": 22, "Al 3p": 3, "the rest": 5}, "states_at_the_fermi_level_per_eV_per_atom_of_its_element": {"In 5s": 0.047, "In 5p": 0.063, "Al 3p": 0.006, "Se 4p": 0.044}}, "structure": {"cell": {"a": 8.172, "c": 6.008}, "sites": [["In", "4c", 0, 0, 0], ["Al", "4b", 0, 0.5, 0.25], ["Se", "8h", 0.1608, 0.6608, 0]], "relaxed_in": "r²SCAN+rVV10", "starting_structure": "a calculated one from the Open Quantum Materials Database"}, "ground_state": {"method": "r²SCAN+rVV10", "program": "our DFT code", "energy_above_hull_meV_per_atom": 0, "magnetic_order": "none"}, "notes_on_the_results": {"notes": ["Part of In 5p lies far down, among the s bands, which pull its lower mark down to −10.7 eV, and can pull its centre too, which comes out at −3.35 eV, so neither is given as a value.", "Part of Al 3p lies far down, among the s bands, which pull its lower mark down to −13.7 eV, and can pull its centre too, which comes out at −6.73 eV, so neither is given as a value.", "Within 1.5 eV of the Fermi level the density of states, per eV and atom and averaged over about 0.1 eV, is highest (0.42) at −1.25 eV. Within 1.5 eV of the Fermi level it is lowest (0.028) at +0.25 eV.", "The remaining notes are on the crystal's structure and ground state.", "An estimate puts this formula's other structure higher. It rests on a stored DFT result in our DFT code's r²SCAN, shifted by a fit to the scale of our DFT code's r²SCAN+rVV10. Only the shift depends on a structure that a learned potential relaxed."]}, "run_times": {"this_property": ["Our DFT code, r²SCAN+rVV10 single point with density of states (8 atoms, 8×8×8 k-mesh, 14×14×14 k-mesh for the density of states): 23 s on 16 vCPUs (AMD EPYC)."]}}